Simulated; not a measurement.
{"step": "Ti(CH3)2* + H* → Ti(CH3)* + CH4*", "face": "Ti₅Si₃(0001)", "about": "Part of a network of reactions for the thermal atomic layer deposition of Ti5Si3 on itself. The slab was cut from the crystal at rev-vdW-DF2's lattice (a = 7.444, c = 5.105 Å), and is 7.7 Å thick, with its lowest 53% of atoms held and Si and Ti outermost. In rev-vdW-DF2 it had the lowest surface energy of 13 endings of 3 low-index faces that aren't polar, each in its smallest cell, at chemical potentials midway between those of the film's equilibria with its two neighbouring solids. It's a magnet in rev-vdW-DF2, with up to 0.3 μB on an atom, and the learned potentials that proposed its structures take no spin. In rev-vdW-DF2's tests of this slab with Cl, CO and an adatom, a finer k-mesh than the energies' moved an energy of adsorption by up to 0.005 eV (0.2%), and more held layers by 0.08 eV (3.8%), where the percentages are of those energies' mean size. The moments lie in the slab's held underside, and the calculated crystal has none. They vary by a few μB a cell with the method and the k-mesh, at little cost in energy. r²SCAN+rVV10 would make the clean slab a stronger magnet, and 10 meV an atom lower than without spin, but that state isn't used.", "method": "Plane-wave PAW DFT in our DFT code. rev-vdW-DF2 made the structures and vibrations, from starts that learned potentials proposed, and r²SCAN+rVV10, optB88-vdW and RPBE are single points on those structures. optB88-vdW is close kin to rev-vdW-DF2, so their agreement shows little, and RPBE has no dispersion, so it binds large fragments too weakly. A star marks what is adsorbed. Each fragment is alone in its cell on a clean face, where a film that grows is crowded and rough. Energies are electronic, with no zero-point energy unless they say so. The slab is Ti54Si36, with its lowest 48 atoms held, in a cell of 1.44 nm² by 25 Å, with a dipole correction. Its k-mesh is 2×2 shifted for structures and 3×3 shifted for energies, which are extrapolated from a Gaussian smearing of 0.2 eV. Each energy had a search for lower electronic states. rev-vdW-DF2's also tested for a magnet, and the other methods have spin only where it found one. Wavenumbers are with the slab held still, so by the reduced mass the stretch of a bond to one of its atoms is too low, by up to about half where that atom is much the lighter. Reactants and products are each at their lowest found, and apart, from runs that aren't among those timed here. Atoms count as bonded within 1.22 times the sum of their covalent radii plus 0.1 Å, and hollows of different stacking aren't told apart.", "search": "The learned potential PET-MAD began 36 scans and 80 guesses with the bonds half made, and refined the lowest, which it also tried at 24 other places. Another learned potential climbed from 32 copies of the lowest tops. DFT tried 3 of the lowest paths, and a lower one may exist. Moves between sites and conformers are taken to be faster than the step. One calculator jumped between all these structures, which is the likely cause of any warning on its trajectory's energy.", "known_errors": ["Against 15 barriers of small molecules on Ru, Rh, Ir and NiAl, derived from measurements (three are those of functionals that match molecular beams, one of them RPBE), the mean absolute error was 0.41 eV (46% of the mean size) in rev-vdW-DF2, 0.50 (55%) in r²SCAN+rVV10, 0.35 (39%) in optB88-vdW and 0.16 (18%) in RPBE. On average rev-vdW-DF2 put the 7 from the gas 0.56 eV (77%) too low, the 5 splittings on the surface 0.29 eV (31%) too low and the 3 recombinations 0.28 eV (22%) too high. In rev-vdW-DF2, 29 differences between them of over 0.2 eV (0.87 on average) were 58% off, and 86% had the right sign. So rev-vdW-DF2 missed our pass mark (0.2 eV and 25%, with differences under 50% off and 85% right in sign). RPBE met it. Trends between faces are barely tested. No measured case had a halogen, a precursor or a large ligand, or was on Mo or a silicide.", "In all 26 whole reactions that were checked against tabulated enthalpies (of metal halides, carbonyls and RuO₄), all four methods put the way from the gaseous precursor to the film too far uphill, by a mean 1.6 to 1.9 eV a molecule (47% to 57% of the mean size). Their spread doesn't show this error, and how it's shared among the steps is unknown.", "A random 162 steps were searched again on PET-MAD alone, about three times as hard and from another seed. In rev-vdW-DF2 its top was over 0.1 eV lower (about 14% of a typical barrier) in 24, and that much higher in 11. Only 10 of the lower ones were converged saddles that lead to the products, and those were at most 0.5 eV lower.", "As a test of the program alone, VASP made r²SCAN+rVV10 single points on the same structures for 1099 steps of smaller fragments without spin. Its barriers differed from our DFT code's by a mean 0.004 eV (0.6% of their mean size), and by at most 0.03."], "outcome": "On the lowest proposed path DFT couldn't converge this step's saddle, so the barrier is only an estimate, which may be too high or too low. The top is no stationary point: DFT relaxed it with its reacting coordinates held where PET-MAD's path was highest, and with springs on any other bond within the adsorbate that was about to part. ", "reaction_energy_eV": {"rev-vdW-DF2": 1.28, "r²SCAN+rVV10": 1.42, "optB88-vdW": 1.26, "RPBE": 1.0, "range": "0.42 eV, 34% of their mean size (0.16 eV without RPBE)", "signs": "agree"}, "in_rev-vdW-DF2": {"apart": {"Ti(CH3)2*": "Ti to 3 Si and 3 Ti; C to 1 Ti (×2)", "H*": "H to 3 Ti", "Ti(CH3)*": "Ti to 3 Si and 4 Ti; C to 1 Ti", "CH4*": "no bond to the slab"}, "at_the_top": {"bonds_to_the_slab_Å": {"Ti1–Ti(s)": [2.53, 2.87, 3.17, 3.37], "Ti1–Si(s)": [2.55, 2.64, 2.67], "C2–Ti(s)": [2.39], "C6–Ti(s)": [2.39], "H10–Ti(s)": [1.88, 1.98, 2.05]}, "own_bonds_Å": {"Ti1–C2": 2.19}, "bader_charge_e": "not given, as its basins were doubtful", "work_function_eV": {"clean": 4.54, "with_it": 4.01}, "d_band_centre_of_the_bonded_atoms_when_clean_eV": 0.99, "moment_of_the_cell_μB": {"clean": 2.07, "with_it": 4.0}, "largest_move_of_a_slab_atom_Å": 0.27, "wavenumbers_cm-1": "987i 72 102 126 150 160 195 227 234 249 299 361 492 543 546 750 1114 1140 1152 1288 1342 1355 1366 1385 2815 2869 2876 2912 2931 3034", "structure_Å": "Ti1 0.00 0.00 1.24; C2 -0.22 -1.90 2.32; H3 0.77 -1.80 2.82; H4 -1.01 -1.50 2.99; H5 -0.40 -3.00 2.29; C6 3.78 0.88 1.97; H7 3.00 1.64 2.17; H8 3.59 -0.03 2.55; H9 4.74 1.31 2.29; H10 4.07 0.17 0.70; Ti(s) -0.12 0.19 -1.28; Ti(s) -2.27 2.03 -0.21; Ti(s) 2.65 1.08 -0.13; Ti(s) -0.57 -2.55 0.05; Si(s) -2.25 -0.64 0.01; Si(s) 0.25 2.41 0.11; Si(s) 1.71 -1.28 -0.15; Ti(s) 4.21 -1.63 -0.27; Ti(s) 5.63 1.06 -0.14"}}, "doubts": ["Some of these results are doubtful; see the notes after them."], "notes_on_the_results": {"doubts": ["Ti(CH3)2* has no spin in r²SCAN+rVV10, which would make the slab a stronger magnet. Its energy includes rev-vdW-DF2's change with spin less the clean slab's, of -0.03 eV.", "Ti(CH3)2* had the program's warning on its electronic state: unconfirmed state.", "H* has no spin in r²SCAN+rVV10, which would make the slab a stronger magnet. Its energy includes rev-vdW-DF2's change with spin less the clean slab's, of -0.03 eV.", "H* had the program's warning on its electronic state: changed order, unconfirmed state.", "Ti(CH3)* has no spin in r²SCAN+rVV10, which would make the slab a stronger magnet. Its energy includes rev-vdW-DF2's change with spin less the clean slab's, of -0.05 eV.", "Ti(CH3)* had the program's warning on its electronic state: changed order, unconfirmed state.", "CH4* has no spin in r²SCAN+rVV10, which would make the slab a stronger magnet. Its energy includes rev-vdW-DF2's change with spin less the clean slab's, of -0.01 eV.", "CH4* had the program's warning on its electronic state: unconfirmed state.", "The top has no spin in r²SCAN+rVV10, which would make the slab a stronger magnet. Its energy includes rev-vdW-DF2's change with spin less the clean slab's, of -0.06 eV.", "The top had the program's warning on its electronic state: unconfirmed state."]}, "run_times": ["a search for a fragment's poses with the learned potential PET-MAD (99 atoms): 593 s on 16 vCPUs (Intel Xeon).", "a search for a step's saddles with the learned potential PET-MAD (100 atoms): 6,514 s on 16 vCPUs (Intel Xeon).", "rev-vdW-DF2 search for a saddle and its ends in our DFT code, with the learned potential PET-MAD choosing the steps, 2 runs (100 atoms): 3,270 to 18,495 s each on 16 vCPUs (AMD EPYC).", "rev-vdW-DF2 relaxation of a slab in our DFT code (90 atoms): 360 s on 16 vCPUs (AMD EPYC).", "rev-vdW-DF2 single point on a slab in our DFT code, with a search for lower electronic states, 5 runs (90 to 100 atoms): 38 to 9,352 s each on 16 vCPUs (AMD EPYC, Intel Xeon).", "r²SCAN+rVV10 single point on a slab in our DFT code, with a search for lower electronic states, 2 runs (90 to 100 atoms): 334 to 387 s each on 16 vCPUs (Intel Xeon).", "optB88-vdW single point on a slab in our DFT code, with a search for lower electronic states, 2 runs (90 to 100 atoms): 889 to 1,208 s each on 16 vCPUs (AMD EPYC, Intel Xeon).", "RPBE single point on a slab in our DFT code, with a search for lower electronic states, 2 runs (90 to 100 atoms): 838 to 1,175 s each on 16 vCPUs (AMD EPYC, Intel Xeon).", "searches for saddles and their ends with a learned potential, and not DFT (100 atoms): 25 s on one shared H100.", "rev-vdW-DF2 force constants of an adsorbate by finite differences in our DFT code, 2 runs (100 atoms): 1,512 to 2,333 s each on 16 vCPUs (Intel Xeon)."]}